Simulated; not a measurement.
{"formula": "BiGaIr2S6", "space_group": "P2_1/m", "property": "elastic stiffness", "method": {"name": "r²SCAN, from the stresses under strains of about 1% with the atoms relaxed, at 0 K", "program": "dft", "known_error": "In our tests of r²SCAN on semiconductors and insulators without moments, the bulk modulus was typically 6% from the measured one (167 crystals), and the shear modulus 4%, mostly too high (57)."}, "notes": ["The constants are the independent ones, in Voigt's notation, with x along a and y in the plane of a and b.", "The first three moduli are a polycrystal's, as Hill's means of Reuss's and Voigt's bounds, and they give the sound speeds and the Debye temperature. The hydrostatic bulk modulus is a single crystal's, in the limit of zero pressure. The minimum conductivity is Cahill's estimate of what vibrations alone would carry in the same solid fully disordered, at high temperature, and isn't the crystal's.", "An elastically stable crystal can still have unstable vibrations.", "The values leave out spin–orbit coupling."], "caution": "The crystal's structure or ground state is in some doubt; see the notes after the results.", "structure": {"cell": {"a": 10.56, "b": 3.683, "c": 11.565, "beta": 116.24}, "sites": [["Bi", "2e", 0.0995, 0.25, 0.372], ["Ga", "2e", 0.6623, 0.25, 0.9211], ["Ir", "2e", 0.2516, 0.25, 0.7526], ["Ir", "2e", 0.4572, 0.25, 0.3532], ["S", "2e", 0.0499, 0.25, 0.7963], ["S", "2e", 0.2537, 0.25, 0.1446], ["S", "2e", 0.4587, 0.25, 0.7228], ["S", "2e", 0.6322, 0.25, 0.5699], ["S", "2e", 0.6399, 0.25, 0.107], ["S", "2e", 0.8554, 0.25, 0.3917]], "relaxed_in": "r²SCAN", "starting_structure": "a calculated one from the Open Quantum Materials Database"}, "values": {"bulk_modulus_GPa": 62.6, "shear_modulus_GPa": 35.1, "young_modulus_GPa": 88.7, "poisson_ratio": 0.26, "elastically_stable": true, "elastic_constants_GPa": {"C11": 85.6, "C12": 37.1, "C13": 27.1, "C22": 193, "C23": 45.1, "C33": 115, "C44": 40.8, "C55": 20.2, "C66": 36.9, "C15": -1.1, "C25": -5.0, "C35": -15.3, "C46": -6.9}, "density_g_per_cm3": 7.04, "hydrostatic_bulk_modulus_GPa": 57.2, "bulk_modulus_bounds_GPa": [57.2, 68.1], "shear_modulus_bounds_GPa": [31.7, 38.6], "universal_anisotropy_index": 1.3, "bulk_over_shear_modulus": 1.78, "young_moduli_along_x_y_z_GPa": [74.9, 167, 90.0], "linear_compressibilities_along_x_y_z_per_TPa": [8.75, 2.1, 6.62], "longitudinal_sound_speed_km_per_s": 3.94, "transverse_sound_speed_km_per_s": 2.23, "mean_sound_speed_km_per_s": 2.48, "debye_temperature_K": 272, "minimum_lattice_thermal_conductivity_W_per_m_K": 0.63}, "ground_state": {"method": "r²SCAN", "program": "dft", "energy_above_hull_meV_per_atom": 28, "magnetic_order": "none"}, "notes_on_the_results": {"notes": ["The remaining notes are on the crystal's structure and ground state.", "Spin–orbit coupling narrows the gap in r²SCAN little, if at all. In our tests on such compounds of Pb, Bi or Po, that gap was typically 20 to 30% narrower than HSE06's, which may itself be too wide."]}, "run_times": {"this_property": ["r²SCAN relaxation in a fixed cell for the elastic constants, 9 runs (20 atoms, 48 k-points): from 8 s (1 step) to 28 s (6 steps) on 16 vCPUs (AMD EPYC), summing to 3.4 min."]}}